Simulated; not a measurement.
{"title": "Diffusion of O through TiAl₃, as an interstitial", "series": ["Light impurities in TiAl₃, between the sites", "O in intermetallic compounds, between the sites"], "method": "Plane-wave PAW DFT in VASP 6.6.1, in a neutral periodic cell of the ideal crystal, of fixed size, with no spin–orbit coupling. The supercells have no spin, though PBEsol tested the guest's main structures for a moment. The learned potentials PET-MAD-S 1.6 and PET-OMat-S 1.0 proposed structures and shaped the optimiser's steps, and give none of the values. r²SCAN relaxed them with quicker settings: a coarse 2×2×2 k-mesh, a smearing of 0.2 eV, a cutoff of 400 eV, and softer PAW datasets, some with fewer semicore shells. Those also gave the guest's force constants, by central differences with the host held still. Its final energies are single points at 500 eV, with the recommended or harder datasets, on a 5×5×4 mesh in the coarse mesh's density (Harris's energy), extrapolated from a smearing of 0.1 eV to none. For those each structure was given any symmetry that it had within 0.1 Å, and stretched to those datasets' lattice, which was relaxed at 800 eV. r²SCAN+rVV10, PBEsol and RPBE gave single points at those structures on the coarse mesh, stretched to each one's own lattice (for r²SCAN+rVV10 only to first order, by the pressure), and take r²SCAN's correction for the mesh and its force constants. Each relaxed its own gases and elements.", "search": "Between them the potentials found 11 forms and tried 127 paths. r²SCAN's runs on those that could matter numbered 11 for single points, 4 for relaxations and 4 for searches for saddles. Each new saddle that converged was followed down to its ends. Twenty random cases were searched again, harder and from another seed but with the same potentials. They gave no path that was over 0.02 eV (1%) lower. The guest may push out a host atom that stays near, but the crystal has no other defect. In a real film, grain boundaries are often much faster than the lattice.", "definitions": "A migration barrier is the highest saddle of the lowest path found on which the guest can travel without end in those directions, over its lowest form. Directions are on the conventional cell's three axes. The diffusivity is a lone interstitial's, from harmonic transition-state theory for each hop found, summed over the crystal's network of them. It counts only the guest's own vibrations, and leaves out the host's, tunnelling, recrossing, expansion, melting and changes of phase. The theory fails where a barrier is under a few kT, and an error of 0.1 eV is 0.75 decades at 400 °C. The activation energy and D₀ are those of the tangent to ln D against 1/kT. The permeability is the interstitials' steady flux times a film's thickness, with 1 bar of each named gas on one side and no guest on the other. It assumes a dilute solution, surfaces in equilibrium with the gases, and that no compound of the guest forms, so under a reactive gas it's only a coefficient, to be scaled down to the guest's real activity. A relaxation volume is the defect's swelling of the crystal at a fixed shape: the rise in the cell's pressure times its volume, over the bulk modulus for an even scaling of the perfect crystal. A free crystal's can differ much where the crystal is anisotropic or its atoms shift under pressure, and a small one even in sign. The strain energy is roughly what the even swelling would release, and hasn't been taken off.", "known_errors": "The main method was set against measurements of B, C, N or O in compounds: 1 of its activation energies was off by 8% (0.17 eV too high). That had too few cases for a verdict. Any other quantity here is unchecked. In tests, a still finer mesh moved barriers by up to 0.04 eV (3%) in eight cases, harder datasets at 600 eV by up to 0.01 eV (1%) in six, and a self-consistent density by as much in five. The fine mesh's own correction can be 0.2 eV (about 10%), so the path that the coarse one chose may not be quite the lowest. The cell's size wasn't tested. Relaxation volumes come from the coarse mesh, and were up to 12% off for five interstitials, and probably about 20% for copper's vacancy, though one doubtful test gave 50%. A hop that seemed to lie well under the highest had only one single point, which can miss its top.", "host": {"name": "TiAl₃", "structure": "TiAl₃ type", "space_group": "I4/mmm (139)", "r²SCAN lattice constants, Å": [3.824, 3.824, 8.559], "r²SCAN bulk modulus, under a uniform stretch with no relaxation, GPa": 115, "supercell": "108 sites, about 11 Å or more from their images", "formation energy, eV per atom": {"r²SCAN": -0.44, "r²SCAN+rVV10": -0.44, "PBEsol": -0.4, "RPBE": -0.39}, "r²SCAN mean Bader charges, e": {"Ti": 0.91, "Al": -0.31}}, "traps": "In r²SCAN, the Al vacancy binds this guest by 1.36 eV. In r²SCAN, the Ti vacancy binds this guest by 1.06 eV. Such traps lower the effective diffusivity, but not the steady permeation by interstitials.", "values": {"migration barrier within the (0 0 1) plane, eV": {"static": {"r²SCAN": 0.31, "r²SCAN+rVV10": 0.32, "PBEsol": 0.37, "RPBE": 0.27}, "with zero-point energies": {"r²SCAN": 0.31, "r²SCAN+rVV10": 0.32, "PBEsol": 0.37, "RPBE": 0.27}}, "migration barrier in all three dimensions, eV": {"static": {"r²SCAN": 0.46, "r²SCAN+rVV10": 0.47, "PBEsol": 0.5, "RPBE": 0.38}, "with zero-point energies": {"r²SCAN": 0.45, "r²SCAN+rVV10": 0.46, "PBEsol": 0.5, "RPBE": 0.37}}, "agreement": "r²SCAN, r²SCAN+rVV10, PBEsol and RPBE put the lowest static barrier from 0.27 to 0.37 eV, a spread of 32% of r²SCAN's value.", "diffusivity in the fastest direction": {"direction, in r²SCAN at 400 °C": "All lie within 0.2 decades.", "log₁₀ D, with D in m²/s": {"100 °C": {"r²SCAN": -11.0, "r²SCAN+rVV10": -11.2, "PBEsol": -11.9, "RPBE": -10.5}, "400 °C": {"r²SCAN": -9.2, "r²SCAN+rVV10": -9.3, "PBEsol": -9.6, "RPBE": -8.8}, "800 °C": {"r²SCAN": -8.2, "r²SCAN+rVV10": -8.2, "PBEsol": -8.5, "RPBE": -8.0}}, "activation energy at 400 °C, eV": {"r²SCAN": 0.37, "r²SCAN+rVV10": 0.35, "PBEsol": 0.38, "RPBE": 0.31}, "log₁₀ D₀ at 400 °C, with D₀ in m²/s": {"r²SCAN": -6.4, "r²SCAN+rVV10": -6.6, "PBEsol": -6.8, "RPBE": -6.5}}, "diffusivity in the slowest direction": {"direction, in r²SCAN at 400 °C": "All lie within 0.2 decades.", "log₁₀ D, with D in m²/s": {"100 °C": {"r²SCAN": -11.7, "r²SCAN+rVV10": -11.9, "PBEsol": -12.6, "RPBE": -10.9}, "400 °C": {"r²SCAN": -9.2, "r²SCAN+rVV10": -9.3, "PBEsol": -9.7, "RPBE": -8.8}, "800 °C": {"r²SCAN": -8.3, "r²SCAN+rVV10": -8.4, "PBEsol": -8.5, "RPBE": -8.1}}, "activation energy at 400 °C, eV": {"r²SCAN": 0.32, "r²SCAN+rVV10": 0.37, "PBEsol": 0.45, "RPBE": 0.27}, "log₁₀ D₀ at 400 °C, with D₀ in m²/s": {"r²SCAN": -6.8, "r²SCAN+rVV10": -6.5, "PBEsol": -6.3, "RPBE": -6.8}}, "log₁₀ of the permeability in the fastest direction, in atoms m⁻¹ s⁻¹": {"under O₂": {"100 °C": {"r²SCAN": 43.8, "r²SCAN+rVV10": 45.0, "PBEsol": 43.8, "RPBE": 37.3}, "400 °C": {"r²SCAN": 32.2, "r²SCAN+rVV10": 32.9, "PBEsol": 32.3, "RPBE": 28.7}, "800 °C": {"r²SCAN": 27.1, "r²SCAN+rVV10": 27.5, "PBEsol": 27.0, "RPBE": 24.8}}, "under H₂O and H₂": {"100 °C": {"r²SCAN": 15.5, "r²SCAN+rVV10": 16.7, "PBEsol": 13.5, "RPBE": 10.6}, "400 °C": {"r²SCAN": 17.7, "r²SCAN+rVV10": 18.3, "PBEsol": 16.6, "RPBE": 15.0}, "800 °C": {"r²SCAN": 19.0, "r²SCAN+rVV10": 19.4, "PBEsol": 18.3, "RPBE": 17.3}}}}, "the lowest form, in r²SCAN": {"form": "The guest lies 1.59 Å from the nearest site, which is one of Al.", "guest's nearest atoms' distances, Å": {"Al": [1.84, 2.0, 2.0], "Ti": [2.1, 2.1]}, "guest's Bader charge, e": -1.78, "guest's Bader volume, Å³": 11.6, "quanta of the guest's vibrations, meV": [34, 52, 54], "relaxation volume, Å³": 6.1, "strain energy of the fixed cell, eV": 0.01, "atoms around the guest (x y z from it, Å)": "Al 0.00 0.00 -1.84; Al 0.00 1.88 0.67; Al 0.00 -1.88 0.67; Ti 2.02 0.00 0.55; Ti -2.02 0.00 0.55; Al 0.00 0.00 2.85; Al 1.96 1.94 -1.63; Al -1.96 1.94 -1.63; Al 1.96 -1.94 -1.63; Al -1.96 -1.94 -1.63"}, "the highest saddle for travel within the (0 0 1) plane, in r²SCAN": {"on a hop in which": "the guest moves 1.53 Å", "form": "The guest lies 1.46 Å from the nearest site, which is one of Al.", "guest's nearest atoms' distances, Å": {"Al": [1.77, 1.8, 2.24], "Ti": [1.99]}, "guest's Bader charge, e": -1.73, "guest's Bader volume, Å³": 11.6, "quanta of the guest's vibrations across the path, meV": [54, 82], "relaxation volume, Å³": 8.2, "strain energy of the fixed cell, eV": 0.01, "atoms around the guest (x y z from it, Å)": "Al 0.79 0.58 -1.48; Al -1.32 0.39 1.16; Ti 0.81 -1.52 1.00; Al -1.22 -1.46 -1.18; Ti 0.72 2.26 0.93; Al 2.75 0.44 1.02; Al -1.23 2.40 -1.26; Al 0.76 0.42 3.14; Al 2.69 -1.48 -1.20; Al -3.08 0.43 -1.18"}, "the highest saddle for travel in all three dimensions, in r²SCAN": {"on a hop in which": "the guest moves 1.76 Å", "form": "The guest lies 1.35 Å from the nearest site, which is one of Al.", "guest's nearest atoms' distances, Å": {"Al": [1.73, 1.73]}, "guest's Bader charge, e": -1.72, "guest's Bader volume, Å³": 11.9, "quanta of the guest's vibrations across the path, meV": [20, 104], "relaxation volume, Å³": 8.1, "strain energy of the fixed cell, eV": 0.01, "atoms around the guest (x y z from it, Å)": "Al -1.22 -1.22 0.00; Al 1.22 1.22 0.00; Ti 0.90 -0.90 2.01; Ti -0.90 0.90 -2.01; Al -1.00 1.00 2.19; Al 1.00 -1.00 -2.19; Al 2.94 -0.97 -0.03; Al -2.94 0.97 0.03; Al -0.97 2.94 0.03; Al 0.97 -2.94 -0.03"}, "path": {"about": "These hops can be repeated without end, with any steps between forms that differ by under 0.35 Å, which are taken to have no barrier and aren't listed. Energies here are r²SCAN's with the quicker settings, which can be 0.1 eV or more off, over form A, which is the lowest. A form with no energy wasn't fully relaxed in DFT, and its shape may be a learned potential's.", "forms": {"A": {"energy, eV": 0.0, "form": "The guest lies 1.59 Å from the nearest site, which is one of Al.", "guest's nearest atoms' distances, Å": {"Al": [1.84, 2.0, 2.0], "Ti": [2.1, 2.1]}}, "B": {"energy, eV": 0.13, "form": "The guest lies 1.61 Å from the nearest site, which is one of Al.", "guest's nearest atoms' distances, Å": {"Al": [1.8, 1.8, 1.87], "Ti": [1.99]}}}, "hops": [{"from": "A", "to": "B", "in which": "the guest moves 1.53 Å", "top, eV": 0.35}, {"from": "B", "to": "A", "in which": "the guest moves 1.53 Å", "top, eV": 0.35}]}, "run_times": ["a perfect crystal, relaxed in r²SCAN in VASP, 4 runs (1 to 4 atoms): 50 to 917 s each on 32 vCPUs (AMD EPYC, Intel Xeon).", "a perfect crystal, relaxed in PBEsol in VASP, 3 runs (1 to 4 atoms): 27 to 326 s each on 32 vCPUs (AMD EPYC).", "a perfect crystal, relaxed in RPBE in VASP, 3 runs (1 to 4 atoms): 27 to 406 s each on 32 vCPUs (AMD EPYC).", "a perfect crystal, relaxed in r²SCAN+rVV10 in VASP, 3 runs (1 to 4 atoms): 52 to 873 s each on 32 vCPUs (AMD EPYC).", "a reference gas, relaxed in r²SCAN in VASP, with its vibrations, 3 runs (2 to 3 atoms): 197 to 478 s each on 16 vCPUs (AMD EPYC).", "a reference gas, relaxed in PBEsol in VASP, with its vibrations, 3 runs (2 to 3 atoms): 195 to 297 s each on 16 vCPUs (AMD EPYC, Intel Xeon).", "a reference gas, relaxed in RPBE in VASP, with its vibrations, 3 runs (2 to 3 atoms): 90 to 297 s each on 16 vCPUs (AMD EPYC, Intel Xeon).", "a reference gas, relaxed in r²SCAN+rVV10 in VASP, with its vibrations, 3 runs (2 to 3 atoms): 550 to 1,077 s each on 16 vCPUs (AMD EPYC).", "single points in r²SCAN and r²SCAN+rVV10 in VASP, with Bader charges by critic2, and r²SCAN's levels on the fine mesh, 8 runs (108 to 109 atoms): 1,854 to 3,614 s each on 32 vCPUs (AMD EPYC, Intel Xeon).", "a PBEsol single point in VASP, on the coarse mesh, 8 runs (108 to 109 atoms): 360 to 740 s each on 16 vCPUs (AMD EPYC, Intel Xeon).", "a RPBE single point in VASP, on the coarse mesh, 8 runs (108 to 109 atoms): 527 to 962 s each on 16 vCPUs (AMD EPYC).", "a search for forms and paths with the learned potential PET-MAD-S 1.6, which only proposes structures (109 atoms): 1,894 s on 8 vCPUs (AMD EPYC).", "a search for forms and paths with the learned potential PET-OMat-S 1.0, which only proposes structures (109 atoms): 765 s on 8 vCPUs (AMD EPYC).", "the choice of the next runs, with any further paths from the learned potential PET-MAD-S 1.6, 4 runs: 2 s each on 4 vCPUs (AMD EPYC).", "a r²SCAN single point in VASP, to screen a proposed structure, 11 runs (109 atoms): 350 to 979 s each on 16 vCPUs (AMD EPYC, Intel Xeon).", "a r²SCAN relaxation in VASP, with the guest's force constants, 4 runs (109 atoms): 1,178 to 2,711 s each on 32 vCPUs (AMD EPYC, Intel Xeon).", "a r²SCAN search for a saddle in VASP, with the guest's force constants and a descent to its ends, 4 runs (109 atoms): 2,279 to 5,165 s each on 32 vCPUs (AMD EPYC, Intel Xeon).", "PBEsol single points in VASP, with and without spin, 2 runs (109 atoms): 800 to 2,135 s each on 16 vCPUs (AMD EPYC, Intel Xeon)."]}